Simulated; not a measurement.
{"formula": "Pd3CuZn12", "space_group": "P4/mmm", "property": "electric field gradients and quadrupole couplings", "method": {"name": "r²SCAN", "program": "dft", "known_error": "In our tests on 74 crystals, 83 quadrupole couplings of various elements lay typically 10% from the measured ones, and within 25% four times in five, though small ones can be far off."}, "caution": "Some of these results are doubtful; see the notes after them.", "values": {"sites": null}, "structure": {"cell": {"a": 3.792, "c": 15.227}, "sites": [["Pd", "1a", 0, 0, 0], ["Pd", "2g", 0, 0, 0.2534], ["Cu", "1b", 0, 0, 0.5], ["Zn", "1c", 0.5, 0.5, 0], ["Zn", "1d", 0.5, 0.5, 0.5], ["Zn", "2h", 0.5, 0.5, 0.252], ["Zn", "4i", 0, 0.5, 0.1264], ["Zn", "4i", 0, 0.5, 0.3798]], "relaxed_in": "r²SCAN", "starting_structure": "a calculated one from the Alexandria database"}, "ground_state": {"method": "r²SCAN", "program": "dft", "energy_above_hull_meV_per_atom": 27, "magnetic_order": "none"}, "notes_on_the_results": {"notes": ["The gradients are for atoms at rest. Vzz is the tensor's principal value of largest size, in 10²¹ V/m², and η its asymmetry. C_Q is the size of eQVzz/h, for ⁶³Cu, which has spin 3/2 and Q = −220 mb (Stone, IAEA, INDC(NDS)-0833, 2021). A site's number counts its element's sites in the structure's order. None is given as a value, since a gradient at Cu didn't settle.", "The gradient at Cu didn't settle, since its Vzz of about +0.73 changes by 0.25 on a coarser mesh of k-points.", "Vzz at other sites: Pd1 −0.16, Pd2 −0.31, Zn1 +1.75, Zn2 −0.29, Zn3 +2.69, Zn4 +1.90, Zn5 +1.32. Vzz at Pd and Zn2 is unsure, since it changes much with the k-points.", "At another element's site that isn't called unsure, a coarser mesh of k-points may change the gradient by up to a quarter, or by 0.04 × 10²¹ V/m² where it is small."]}, "run_times": {"this_property": ["r²SCAN single point with electric field gradients (16 atoms, 864 k-points): 21 s on 16 vCPUs (AMD EPYC).", "r²SCAN single point with electric field gradients (16 atoms, 392 k-points): 37 s on 4 vCPUs (AMD EPYC).", "Together these used 8.1 vCPU-minutes."]}}